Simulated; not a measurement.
{"formula": "K3SbS4", "space_group": "I-43m", "property": "Bader charges", "method": {"name": "r²SCAN+rVV10, with Bader's analysis of the density", "program": "our DFT code", "known_error": "In our tests on over 100 crystals, our DFT code's and VASP's mean charges of an element differed by 0.01 e in the median, and by about 0.3 e at most, in perchlorates, where our DFT code's match a calculation with all the electrons."}, "notes": ["A Bader charge is not an oxidation state: in a salt it's usually smaller, and in an alloy it also counts how the atoms share the space.", "Our own script averages the atoms' charges, and gives any maximum of the density on a bond between two like atoms of a non-metal or metalloid to those atoms.", "The values leave out spin–orbit coupling.", "The remaining notes are on the crystal's structure and ground state.", "A real form can lie above another if it is made at high pressure or temperature. DFT can also misrank two forms, as r²SCAN puts rutile above anatase, and hcp Co above bcc.", "The gap in r²SCAN+rVV10 is typically 20 to 30% too narrow, by our tests."], "structure": {"cell": {"a": 7.654}, "sites": [["K", "6b", 0, 0.5, 0.5], ["Sb", "2a", 0, 0, 0], ["S", "8c", 0.1779, 0.1779, 0.1779]], "relaxed_in": "r²SCAN+rVV10", "starting_structure": "a calculated one from the Materials Project"}, "values": {"mean_charges_e": {"K": 0.82, "Sb": 1.61, "S": -1.02}, "mean_basin_volumes_Å3": {"K": 21.3, "Sb": 18.7, "S": 35.4}}, "ground_state": {"method": "r²SCAN+rVV10", "program": "our DFT code", "energy_above_hull_meV_per_atom": 6, "magnetic_order": "none"}, "notes_on_the_results": {"notes": ["The remaining notes are on the crystal's structure and ground state.", "The crystal lies 6 meV per atom above another structure of this formula, a measured one (COD 8103946) in space group Cmc2_1."]}, "run_times": {"this_property": ["Our DFT code, r²SCAN+rVV10 single point with Bader charges (8 atoms, 6×6×6 k-mesh): 16 s on 4 vCPUs (AMD EPYC)."]}}